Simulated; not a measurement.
{"material": "amorphous Ta₈₃Bi₁₇ oxide", "family": "optical oxide films and glasses", "design": {"base": "Ta", "second": "Bi", "second_percent": 17, "third": null, "third_percent": 0, "fourth": null, "fourth_percent": 0}, "nominal_atomic_percent": {"Bi": 5.11, "O": 69.97, "Ta": 24.92}, "method": "One cell of this glass, which learned potentials quenched from the melt and DFT then relaxed. One cell's values scatter about the glass's. Springs kept the hot anions from pairing. So fast a quench leaves more disorder than a real glass has, and the composition may really crystallise or unmix. VASP then calculated the cells in r²SCAN+rVV10 at one k-point, without spin. A cell counts as relaxed if no force is over 0.15 eV/Å. A learned potential proposes how the ions follow a strain or a field, and directions in which it slides are pinned. That can leave one cell's modulus a fifth too high. The moduli are Voigt's averages, an upper bound. Neighbours are counted within 1.32 times the cation's usual distance to its three nearest anions, and their means are over the cations. The mean bond length averages each kind of bond's median. The formation energy is from the elements' crystals and molecules, whose runs had their own cutoff and k-meshes, with no correction. The electrons' responses are plain r²SCAN's. ε∞ and the Born charges are from our DFT code, by perturbation theory on a 3×3×3 mesh, and the ions' part of κ from its r²SCAN+rVV10 forces at one k-point. For the charges and the ions' part, our DFT code first relaxed each cell's atoms and volume again, in r²SCAN+rVV10. ε∞, the other values and any relaxed structure shown are of the cells as VASP had relaxed them. The spectrum is VASP's, of independent electrons on a 2×2×2 mesh, with the empty bands raised by HSE06's shift. Tauc's line is fitted where α is 30,000 to 200,000 per cm, and no gap is given where it ends well below the cells' lowest transitions. The index is at 633 nm, from our DFT code's ε∞, with that spectrum's dispersion.", "check_against_measurements": {"summary": "Against measurements on dense films and bulk glasses of oxides and oxynitrides, this method's mean error, and its root-mean-square error in a change, were: density 1% low and 5% (45 cases); Young's modulus 18% low and 21% (29 cases); index 1% high and 3% (34 cases); dielectric constant κ 3% low and 37% (76 cases); Tauc gap 13% low and 23% (31 cases, and 1 with no value). Over amorphous materials of all sorts, they were 1% high and 2% for 50 bond lengths, and 1% high and 13% for 53 coordination numbers. No formation energy or thermal conductivity was compared. Those cases had ε∞, the Born charges and the forces from VASP, so the index and κ with our DFT code's haven't been compared with measurements.", "properties": {"density": {"bar": "met", "least_change_taken_as_resolved": "12%"}, "Young's modulus": {"bar": "missed, with an error in a change of 21% (23% among films), against a bar of 11% and 64% for predicting no change", "least_change_taken_as_resolved": "26%"}, "refractive index": {"bar": "missed, with an error in a change of 4.1% among films, against a bar of 3.5% and 19% for predicting no change", "least_change_taken_as_resolved": "7%"}, "dielectric constant κ": {"bar": "missed, with an error in a change of 37% (45% among films), against a bar of 15% and 90% for predicting no change", "least_change_taken_as_resolved": "57%"}, "Tauc gap": {"bar": "missed, with an error in a change of 23%, against a bar of 9% and 39% for predicting no change", "least_change_taken_as_resolved": "26%"}, "mean bond length": {"bar": "missed, with an error in a change of 2.7% among films, against a bar of 2% and 22% for predicting no change", "least_change_taken_as_resolved": "4%"}, "mean coordination number": {"bar": "missed, with an error in a change of 13% (15% among films), against a bar of 10% and 69% for predicting no change", "least_change_taken_as_resolved": "17%"}}}, "atoms_in_the_cell": {"Bi": 5, "O": 70, "Ta": 25}, "density_g_per_cm3": 7.468, "youngs_modulus_gpa": 74.636, "mean_coordination": 5.467, "mean_bond_length_angstrom": 2.002, "formation_energy_ev_per_atom": -2.806, "static_dielectric_constant": 18.034, "refractive_index": 2.111, "tauc_gap_ev": 4.553, "bulk_modulus_gpa": 54.268, "shear_modulus_gpa": 29.366, "electronic_dielectric_constant": 4.266, "hse06_gap_between_levels_at_gamma_ev": 4.375, "failures": [], "structure_from_the_learned_potential": {"cubic_cell_side_angstrom": 11.411, "positions_angstrom": {"Bi": [[3.692, 10.008, 8.065], [1.922, 2.428, 2.995], [3.808, 4.805, 9.202], [9.433, 3.162, 11.366], [10.604, 6.766, 10.489]], "O": [[7.782, 3.213, 4.267], [1.311, 9.358, 8.984], [10.218, 8.811, 8.217], [6.974, 9.364, 4.308], [3.385, 2.533, 9.569], [0.794, 9.115, 3.426], [2.082, 10.126, 1.279], [7.28, 1.653, 9.108], [9.301, 8.086, 0.53], [7.825, 0.59, 4.345], [4.811, 3.109, 4.87], [8.428, 10.196, 6.548], [0.262, 4.043, 7.35], [8.138, 7.3, 8.973], [8.767, 10.049, 2.577], [5.202, 0.255, 4.613], [11.109, 5.21, 0.44], [11.083, 6.815, 6.286], [2.54, 7.927, 7.135], [6.442, 5.593, 4.693], [4.987, 9.72, 6.46], [8.774, 5.999, 4.826], [9.377, 4.525, 2.229], [0.302, 1.365, 6.705], [5.455, 6.274, 9.737], [0.713, 7.984, 11.295], [7.338, 4.997, 7.697], [5.316, 1.634, 11.389], [0.02, 2.949, 2.293], [2.514, 5.712, 10.813], [2.653, 5.325, 6.466], [4.139, 4.058, 2.166], [1.62, 0.541, 4.101], [5.357, 7.703, 4.818], [0.412, 2.409, 9.737], [7.636, 7.201, 2.786], [4.836, 0.345, 8.549], [10.147, 0.687, 8.695], [3.209, 8.825, 4.681], [8.239, 10.129, 9.611], [2.187, 1.959, 0.893], [1.585, 6.913, 4.853], [6.482, 4.726, 2.363], [10.959, 6.615, 3.132], [6.529, 8.973, 0.452], [9.219, 2.709, 6.823], [0.514, 4.382, 4.416], [5.916, 8.561, 9.007], [3.556, 8.867, 10.682], [4.903, 6.545, 7.051], [10.478, 11.175, 4.797], [2.731, 7.362, 1.926], [9.371, 8.461, 4.674], [5.591, 3.439, 8.629], [3.74, 5.811, 4.159], [7.373, 7.82, 6.692], [2.282, 11.378, 10.176], [9.294, 3.362, 9.175], [4.375, 9.74, 2.745], [2.419, 11.033, 6.693], [4.876, 6.81, 0.755], [11.23, 10.523, 10.961], [0.4, 9.322, 6.01], [6.701, 2.197, 6.448], [1.832, 4.96, 2.037], [5.965, 2.162, 2.643], [0.584, 6.64, 8.732], [9.077, 1.031, 0.001], [7.352, 3.491, 0.164], [4.557, 4.283, 11.274]], "Ta": [[0.85, 5.27, 5.988], [0.895, 11.291, 5.669], [5.236, 8.076, 10.767], [5.042, 4.583, 3.822], [8.016, 8.647, 1.634], [5.423, 1.752, 9.5], [5.747, 3.204, 1.044], [9.68, 11.223, 10.204], [6.351, 1.752, 4.57], [3.357, 5.627, 1.007], [1.985, 1.731, 10.499], [1.563, 9.572, 10.942], [6.492, 6.641, 8.139], [11.273, 7.891, 4.495], [3.529, 7.06, 5.683], [7.354, 7.407, 4.8], [8.411, 9.02, 8.071], [5.064, 9.738, 4.607], [0.686, 8.163, 7.695], [8.821, 10.45, 4.626], [8.081, 4.826, 3.514], [11.372, 4.884, 2.299], [7.61, 3.085, 7.834], [10.738, 2.493, 7.93], [2.618, 8.993, 2.705]]}}, "structure_relaxed_by_dft": {"cubic_cell_side_angstrom": 11.415, "positions_angstrom": {"Bi": [[3.701, 9.961, 8.095], [1.955, 2.416, 3.004], [3.85, 4.756, 9.195], [9.468, 3.115, 11.411], [10.571, 6.746, 10.447]], "O": [[7.691, 3.302, 4.363], [1.327, 9.326, 8.971], [10.242, 8.841, 8.186], [6.948, 9.417, 4.264], [3.453, 2.477, 9.595], [0.758, 9.078, 3.414], [1.999, 10.131, 1.273], [7.335, 1.639, 9.213], [9.281, 8.108, 0.446], [7.816, 0.655, 4.292], [4.847, 3.176, 5.061], [8.44, 10.232, 6.467], [0.277, 4.041, 7.319], [8.127, 7.359, 8.939], [8.763, 10.076, 2.528], [5.172, 0.301, 4.674], [11.036, 5.182, 0.437], [11.091, 6.8, 6.258], [2.561, 7.937, 7.12], [6.434, 5.667, 4.644], [4.98, 9.726, 6.448], [8.756, 6.053, 4.843], [9.387, 4.421, 2.277], [0.292, 1.338, 6.689], [5.452, 6.262, 9.729], [0.712, 7.923, 11.285], [7.326, 5.005, 7.741], [5.365, 1.604, 0.079], [0.036, 2.911, 2.282], [2.565, 5.696, 10.79], [2.679, 5.331, 6.486], [4.124, 4.105, 2.165], [1.674, 0.49, 4.079], [5.331, 7.745, 4.762], [0.455, 2.456, 9.712], [7.67, 7.219, 2.753], [4.921, 0.255, 8.678], [10.164, 0.72, 8.736], [3.184, 8.838, 4.666], [8.18, 10.159, 9.513], [2.205, 1.969, 0.893], [1.599, 6.898, 4.847], [6.516, 4.761, 2.343], [10.938, 6.549, 3.164], [6.512, 9.0, 0.423], [9.225, 2.731, 6.856], [0.607, 4.334, 4.388], [5.822, 8.551, 8.983], [3.529, 8.86, 10.712], [4.919, 6.561, 7.008], [10.498, 11.188, 4.741], [2.762, 7.383, 1.932], [9.352, 8.497, 4.631], [5.652, 3.391, 8.687], [3.785, 5.761, 4.172], [7.357, 7.848, 6.658], [2.223, 11.366, 10.186], [9.309, 3.38, 9.202], [4.313, 9.852, 2.748], [2.405, 11.022, 6.706], [4.908, 6.811, 0.766], [11.173, 10.426, 10.907], [0.393, 9.302, 5.985], [6.754, 2.099, 6.559], [1.815, 4.974, 1.986], [5.845, 2.326, 2.799], [0.567, 6.62, 8.701], [9.091, 0.965, 0.049], [7.373, 3.475, 0.184], [4.585, 4.266, 11.29]], "Ta": [[0.893, 5.262, 5.96], [0.904, 11.269, 5.647], [5.213, 8.071, 10.768], [5.095, 4.517, 3.829], [8.013, 8.665, 1.582], [5.462, 1.701, 9.595], [5.757, 3.227, 1.077], [9.632, 11.196, 10.19], [6.337, 1.789, 4.713], [3.37, 5.649, 1.012], [1.999, 1.73, 10.505], [1.518, 9.547, 10.936], [6.481, 6.671, 8.123], [11.228, 7.874, 4.497], [3.534, 7.06, 5.636], [7.322, 7.463, 4.757], [8.433, 9.054, 7.988], [5.032, 9.79, 4.593], [0.7, 8.152, 7.669], [8.816, 10.51, 4.543], [8.089, 4.867, 3.527], [11.375, 4.851, 2.294], [7.642, 3.094, 7.946], [10.767, 2.49, 7.918], [2.586, 9.022, 2.7]]}}, "run_times": ["r²SCAN response to a field in our DFT code, 8 runs (100 atoms): 42 to 64 s each on one H100.", "r²SCAN+rVV10 relaxation in our DFT code, 4 runs (100 atoms): 104 to 202 s each on 8 vCPUs (AMD EPYC, Intel Xeon).", "r²SCAN+rVV10 force constants in our DFT code, along moves proposed by the learned potential PET-MAD-S 1.6, 4 runs (100 atoms): 205 to 943 s each on 8 vCPUs (AMD EPYC, Intel Xeon)."]}